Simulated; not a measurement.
{"material": "amorphous Al₀.₉Er₀.₁O₁.₅ on InAlAs₂", "family": "amorphous insulators on silicon, germanium and other cubic channels", "design": {"channel": "InAlAs2", "host": "Al", "guest": "Er", "share": 0.1, "nitrogen": 0}, "what": "one periodic stack of amorphous Al₀.₉Er₀.₁O₁.₅ and InAlAs₂(001), with two interfaces", "formula": "Al83Er7In24As40O111", "method": "A stack is periodic, with two abrupt interfaces on InAlAs₂(001), and has no native oxide, interlayer, hydrogen or fixed charge. Both of the channel's faces end in Al and In. The insulator has just enough extra anions to take the electrons of the faces' cut bonds. The channel is an unstrained, ordered cell of eight atoms, and not a random alloy. The insulator was melted and quenched between the faces by the learned potential PET-MAD, with every mass set to 25 u, under restraints that keep the channel whole, its back bonds free of anions, the anions apart and the film unpolarised. Then r²SCAN relaxed it for up to about eight steps at one k-point, with the channel's inner planes held, and lined up the two sides by the potentials at their atoms. The insulator's edges are medians over 6 cells of the glass alone, which PET-MAD quenched and r²SCAN relaxed. They are from PBE0 with 1/ε∞ of exact exchange, in one snapshot of PET-MAD's zero-point and 300 K vibrations. The channel's edges are HSE06's at r²SCAN's lattice, with the valence edge raised as spin–orbit coupling raises r²SCAN's. The code is our DFT code, but for the channel's lattice and spin–orbit shift and the glass's ε∞, which are VASP's.", "check_against_measurements": {"summary": "This method failed its check, against internal photoemission from one group on 12 channels and photoemission from seven groups on silicon. Between channels, a change in the insulator's conduction edge over the channel's valence edge was 0.68 eV off (root mean square), where 0.5 was allowed and predicting no change gives 0.70. A change of insulator was 0.69 eV off for electrons, against 0.64, and 0.87 for holes, against 0.92. Without silica, both were about twice as far off as predicting no change. Against internal photoemission, the conduction edges of insulators other than silica lay 0.5 eV too low on silicon, on average, and 0.5 eV too high on germanium. Barriers for holes were 0.7 eV too high on average, and Al₂O₃'s and HfO₂'s on silicon 0.9 to 2.3 eV too high. Nine of the alloy channels weren't compared, SiGe among them. The channel's gap, which the barrier for electrons subtracts, is unchecked, as are the density, the permittivity and the bonds.", "properties": {}}, "known_limit": "Where our DFT code holds a lanthanide's 4f shell in the core, it uses pslibrary's PAW files with an added f projector. That projector was set by agreement with VASP, so a repeat in VASP isn't wholly independent.", "caveats": ["The potential feels no long-range field, and it sets where the ions near the interface end up, and so the interface's dipole. Melting eight pairs again in r²SCAN moved their mean barriers by up to 0.7 eV, and the standard errors leave that out.", "A stack has a gap if r²SCAN gives it over 0.3 eV at its one k-point. The others are averaged in, and the mean is unsound if they are the majority.", "The learned potential treated Er as Y. DFT has Er with its 4f shell in the core, so the edges leave out any 4f levels.", "By our own rule, a cell is partly crystallised if its cations' strongest Bragg peak is over half a perfect crystal's. Glassy ones have 0.15 to 0.4 of it, and some lie between.", "The hybrid's gaps of these glasses can miss those of real films by about 2 eV either way. Silica's is 9.9 eV against a measured 8.9 (Afanas'ev and Stesmans, 2000)."], "against_photoemission": "This very pair wasn't compared. In the check's Al₂O₃ on InAlAs₂, the insulator's conduction edge over the channel's valence edge is 0.50 eV below one group's measured value, and the barrier for holes is 1.56 eV above what follows from that group's gap of the insulator. This design may miss by another amount.", "this_stack": {"electron_barrier_ev": 2.301, "hole_barrier_ev": 3.491, "r2scan_gap_at_one_k_point_ev": 1.837}, "mean_of_all_stacks": {"electron_barrier_ev": 2.057, "hole_barrier_ev": 3.732, "percent_with_a_gap": 100.0}, "partly_crystallised": false, "strongest_bragg_peak_of_the_cations": 0.152, "mean_atom_of_the_channel_faces": {"bonds_to_insulator_anions": 2.125, "bonds_to_insulator_cations": 0.438, "bonds_along_the_face": 0.0, "share_with_under_four_bonds": 0.0}, "largest_force_left_ev_angstrom": 0.06, "quench_ps": 13.8, "structure_from_learned_potential": {"lattice_angstrom": [[11.771, 0.0, 0.0], [0.0, 11.771, 0.0], [0.0, 0.0, 32.202]], "sites_fractional": [["Al", 0.9885, 0.0061, 0.4451], ["In", 0.1932, 0.2297, 0.4582], ["Al", 0.0096, 0.5013, 0.4555], ["In", 0.2892, 0.7946, 0.4557], ["Al", 0.5135, 0.0018, 0.4566], ["In", 0.7101, 0.2177, 0.4613], ["Al", 0.4736, 0.5117, 0.4546], ["In", 0.7608, 0.7688, 0.4501], ["As", 0.1069, 0.3733, 0.4064], ["As", 0.3785, 0.1336, 0.4184], ["As", 0.1225, 0.8777, 0.4104], ["As", 0.3833, 0.6416, 0.4058], ["As", 0.601, 0.3712, 0.4159], ["As", 0.8699, 0.1402, 0.4084], ["As", 0.6141, 0.8794, 0.4068], ["As", 0.8897, 0.6254, 0.412], ["Al", 0.9948, 0.25, 0.363], ["In", 0.2574, 0.007, 0.3661], ["Al", 0.0051, 0.7498, 0.3656], ["In", 0.2512, 0.5018, 0.3653], ["Al", 0.4944, 0.2494, 0.3674], ["In", 0.7522, 0.0036, 0.3631], ["Al", 0.5026, 0.7529, 0.3622], ["In", 0.7455, 0.4935, 0.3686], ["As", 0.1142, 0.125, 0.3198], ["As", 0.3858, 0.375, 0.3198], ["As", 0.1142, 0.625, 0.3198], ["As", 0.3858, 0.875, 0.3198], ["As", 0.6142, 0.125, 0.3198], ["As", 0.8858, 0.375, 0.3198], ["As", 0.6142, 0.625, 0.3198], ["As", 0.8858, 0.875, 0.3198], ["Al", 0.0, 0.0, 0.2742], ["In", 0.25, 0.25, 0.2742], ["Al", 0.0, 0.5, 0.2742], ["In", 0.25, 0.75, 0.2742], ["Al", 0.5, 0.0, 0.2742], ["In", 0.75, 0.25, 0.2742], ["Al", 0.5, 0.5, 0.2742], ["In", 0.75, 0.75, 0.2742], ["As", 0.1142, 0.375, 0.2285], ["As", 0.3858, 0.125, 0.2285], ["As", 0.1142, 0.875, 0.2285], ["As", 0.3858, 0.625, 0.2285], ["As", 0.6142, 0.375, 0.2285], ["As", 0.8858, 0.125, 0.2285], ["As", 0.6142, 0.875, 0.2285], ["As", 0.8858, 0.625, 0.2285], ["Al", 0.0, 0.25, 0.1828], ["In", 0.25, 0.0, 0.1828], ["Al", 0.0, 0.75, 0.1828], ["In", 0.25, 0.5, 0.1828], ["Al", 0.5, 0.25, 0.1828], ["In", 0.75, 0.0, 0.1828], ["Al", 0.5, 0.75, 0.1828], ["In", 0.75, 0.5, 0.1828], ["As", 0.1142, 0.125, 0.1371], ["As", 0.3858, 0.375, 0.1371], ["As", 0.1142, 0.625, 0.1371], ["As", 0.3858, 0.875, 0.1371], ["As", 0.6142, 0.125, 0.1371], ["As", 0.8858, 0.375, 0.1371], ["As", 0.6142, 0.625, 0.1371], ["As", 0.8858, 0.875, 0.1371], ["Al", 0.9957, 0.0063, 0.0911], ["In", 0.2497, 0.2497, 0.0909], ["Al", 0.9968, 0.5077, 0.0898], ["In", 0.2454, 0.759, 0.0875], ["Al", 0.4943, 0.999, 0.0911], ["In", 0.7467, 0.258, 0.0937], ["Al", 0.5057, 0.498, 0.094], ["In", 0.7575, 0.7448, 0.0899], ["As", 0.1257, 0.3893, 0.0447], ["As", 0.3819, 0.1219, 0.0431], ["As", 0.104, 0.8931, 0.0413], ["As", 0.405, 0.6275, 0.0482], ["As", 0.6247, 0.3878, 0.0475], ["As", 0.8874, 0.1464, 0.0473], ["As", 0.6146, 0.8768, 0.0466], ["As", 0.896, 0.6332, 0.0407], ["Al", 0.9908, 0.2824, 0.9999], ["In", 0.2048, 0.0534, 0.994], ["Al", 0.0522, 0.7471, 0.9847], ["In", 0.3157, 0.4616, 0.0064], ["Al", 0.5222, 0.2415, 0.0068], ["In", 0.7299, 0.0342, 0.0101], ["Al", 0.5284, 0.7366, 0.9985], ["In", 0.7314, 0.5372, 0.9946], ["O", 0.5137, 0.9027, 0.563], ["Al", 0.0015, 0.5599, 0.6842], ["Al", 0.1205, 0.8294, 0.7857], ["Al", 0.8565, 0.9082, 0.9245], ["O", 0.0574, 0.5291, 0.7343], ["O", 0.9418, 0.3785, 0.9604], ["O", 0.9472, 0.0889, 0.6463], ["Al", 0.7751, 0.4678, 0.7381], ["O", 0.5009, 0.6017, 0.7251], ["O", 0.8789, 0.3776, 0.7694], ["Al", 0.2115, 0.8417, 0.7099], ["Al", 0.2679, 0.5581, 0.5089], ["O", 0.1126, 0.5229, 0.6423], ["Al", 0.0808, 0.4402, 0.5272], ["O", 0.8191, 0.993, 0.5437], ["O", 0.5761, 0.9801, 0.6454], ["O", 0.6676, 0.4855, 0.7828], ["O", 0.4151, 0.9606, 0.8994], ["Er", 0.8023, 0.4166, 0.9057], ["O", 0.6161, 0.2322, 0.6645], ["Al", 0.0338, 0.8075, 0.5722], ["Al", 0.2689, 0.9695, 0.6418], ["O", 0.438, 0.3397, 0.9777], ["O", 0.7593, 0.5536, 0.5407], ["O", 0.3414, 0.7392, 0.8953], ["O", 0.2106, 0.5068, 0.5585], ["Er", 0.4193, 0.0633, 0.5472], ["O", 0.0062, 0.1269, 0.5712], ["Al", 0.906, 0.1455, 0.875], ["O", 0.0698, 0.0963, 0.4778], ["Al", 0.646, 0.9253, 0.6892], ["O", 0.6168, 0.3796, 0.537], ["Al", 0.4732, 0.9096, 0.615], ["Al", 0.4567, 0.2577, 0.8595], ["O", 0.5783, 0.1563, 0.5724], ["Al", 0.128, 0.22, 0.9252], ["O", 0.6355, 0.0164, 0.8887], ["Al", 0.4553, 0.8234, 0.911], ["Al", 0.9487, 0.6671, 0.9192], ["Al", 0.8736, 0.3316, 0.6661], ["O", 0.1097, 0.495, 0.8076], ["Al", 0.6272, 0.2511, 0.7195], ["O", 0.2194, 0.5556, 0.8721], ["O", 0.4115, 0.3144, 0.8115], ["Al", 0.8789, 0.9495, 0.7857], ["O", 0.4927, 0.2736, 0.7393], ["Al", 0.5253, 0.2985, 0.5683], ["O", 0.3915, 0.2608, 0.5507], ["O", 0.6933, 0.5571, 0.8756], ["O", 0.817, 0.6044, 0.9347], ["O", 0.1492, 0.0572, 0.6356], ["Er", 0.5066, 0.7596, 0.5227], ["O", 0.1755, 0.2802, 0.6016], ["O", 0.9857, 0.5198, 0.89], ["O", 0.9347, 0.9265, 0.693], ["O", 0.1264, 0.5462, 0.4868], ["O", 0.7048, 0.1925, 0.7623], ["O", 0.522, 0.7649, 0.6426], ["Al", 0.2833, 0.03, 0.8875], ["O", 0.8519, 0.8192, 0.7573], ["Al", 0.378, 0.7269, 0.6484], ["O", 0.3173, 0.7341, 0.6972], ["Al", 0.201, 0.5975, 0.6032], ["O", 0.775, 0.3603, 0.6243], ["O", 0.4142, 0.0453, 0.7708], ["O", 0.1303, 0.7396, 0.741], ["O", 0.4268, 0.784, 0.9635], ["O", 0.0326, 0.2115, 0.8854], ["O", 0.884, 0.4637, 0.6905], ["O", 0.7206, 0.7877, 0.684], ["O", 0.3105, 0.9688, 0.6953], ["Al", 0.707, 0.1038, 0.5463], ["Al", 0.6407, 0.5767, 0.8265], ["Er", 0.6314, 0.712, 0.7441], ["Al", 0.1575, 0.6015, 0.7676], ["O", 0.7011, 0.7119, 0.8097], ["O", 0.6201, 0.157, 0.9779], ["O", 0.5725, 0.5903, 0.4828], ["O", 0.5179, 0.3877, 0.6135], ["O", 0.2326, 0.1094, 0.93], ["Al", 0.7808, 0.699, 0.5509], ["Al", 0.8992, 0.8923, 0.5179], ["Al", 0.483, 0.9159, 0.7775], ["O", 0.1371, 0.7186, 0.587], ["O", 0.0496, 0.9185, 0.5313], ["Al", 0.8564, 0.2209, 0.7644], ["O", 0.8453, 0.1804, 0.8233], ["O", 0.7348, 0.7374, 0.5984], ["O", 0.3619, 0.4669, 0.4843], ["O", 0.2319, 0.107, 0.5393], ["O", 0.0021, 0.892, 0.8114], ["Al", 0.7037, 0.1223, 0.8127], ["Al", 0.5206, 0.361, 0.9319], ["O", 0.6299, 0.6715, 0.9666], ["O", 0.9649, 0.9046, 0.6058], ["O", 0.3236, 0.6979, 0.5086], ["O", 0.7767, 0.012, 0.9493], ["O", 0.9441, 0.8059, 0.9507], ["Al", 0.657, 0.1079, 0.639], ["O", 0.8892, 0.9054, 0.4645], ["O", 0.1796, 0.943, 0.8665], ["Al", 0.8375, 0.6902, 0.7865], ["Al", 0.2988, 0.7028, 0.9464], ["Al", 0.0435, 0.8887, 0.8662], ["Al", 0.6425, 0.3917, 0.6495], ["Er", 0.4802, 0.4479, 0.769], ["O", 0.4094, 0.3858, 0.8936], ["O", 0.0071, 0.2999, 0.6452], ["Er", 0.8245, 0.3796, 0.5522], ["O", 0.3504, 0.5954, 0.6236], ["O", 0.3717, 0.1295, 0.8597], ["O", 0.6136, 0.5547, 0.6442], ["Al", 0.3977, 0.2031, 0.7736], ["O", 0.777, 0.2179, 0.5206], ["O", 0.0447, 0.6068, 0.959], ["O", 0.1945, 0.9328, 0.7581], ["O", 0.9508, 0.6924, 0.6747], ["Al", 0.0851, 0.3953, 0.6153], ["O", 0.3047, 0.5717, 0.7667], ["Al", 0.6592, 0.7006, 0.6402], ["Al", 0.3806, 0.6751, 0.7401], ["O", 0.949, 0.4243, 0.496], ["O", 0.9035, 0.0715, 0.7545], ["O", 0.1685, 0.3737, 0.9277], ["Al", 0.669, 0.8826, 0.8589], ["Al", 0.2828, 0.0452, 0.7412], ["O", 0.5383, 0.9198, 0.8279], ["O", 0.335, 0.8421, 0.6203], ["O", 0.0805, 0.1854, 0.976], ["Al", 0.9843, 0.4797, 0.7802], ["O", 0.0232, 0.7364, 0.8775], ["O", 0.7959, 0.6183, 0.74], ["Al", 0.6933, 0.681, 0.9123], ["Al", 0.5028, 0.04, 0.8611], ["Er", 0.3411, 0.6646, 0.8356], ["O", 0.862, 0.2279, 0.7059], ["O", 0.6727, 0.3952, 0.7067], ["O", 0.5804, 0.7724, 0.8891], ["O", 0.5226, 0.5993, 0.5632], ["O", 0.9373, 0.9884, 0.8868], ["Al", 0.6156, 0.5251, 0.5291], ["O", 0.1611, 0.7065, 0.8147], ["O", 0.9336, 0.6021, 0.8094], ["O", 0.3793, 0.0377, 0.6105], ["Al", 0.8752, 0.7908, 0.701], ["O", 0.9171, 0.7557, 0.541], ["O", 0.7039, 0.7732, 0.5109], ["O", 0.6536, 0.4222, 0.9449], ["Al", 0.246, 0.2537, 0.5547], ["O", 0.1473, 0.8635, 0.6625], ["O", 0.2652, 0.187, 0.75], ["O", 0.605, 0.0783, 0.4908], ["O", 0.3125, 0.5513, 0.9493], ["O", 0.5673, 0.1554, 0.8301], ["Al", 0.078, 0.5981, 0.85], ["O", 0.7626, 0.1075, 0.601], ["O", 0.7543, 0.9725, 0.817], ["O", 0.5566, 0.2354, 0.9042], ["Al", 0.8929, 0.0373, 0.5929], ["Al", 0.0917, 0.0633, 0.5314], ["O", 0.4138, 0.7812, 0.7765], ["O", 0.1646, 0.3159, 0.5149], ["Al", 0.8779, 0.073, 0.6975], ["Al", 0.6747, 0.1312, 0.924], ["O", 0.7788, 0.8109, 0.8926], ["O", 0.7928, 0.2124, 0.9038], ["O", 0.1896, 0.7739, 0.9686], ["Al", 0.0674, 0.1738, 0.6211], ["O", 0.4938, 0.5718, 0.822], ["Al", 0.0344, 0.9522, 0.6517], ["O", 0.9997, 0.4263, 0.573], ["O", 0.5826, 0.8943, 0.7368], ["Al", 0.49, 0.5365, 0.6108], ["Al", 0.282, 0.4602, 0.9059], ["O", 0.4203, 0.9088, 0.4829], ["Al", 0.0478, 0.4678, 0.9375], ["O", 0.7339, 0.0445, 0.686]]}, "structure_after_r2scan": {"lattice_angstrom": [[11.771, 0.0, 0.0], [0.0, 11.771, 0.0], [0.0, 0.0, 32.202]], "sites_fractional": [["Al", 0.985, 0.9959, 0.4455], ["In", 0.1917, 0.2176, 0.4586], ["Al", 0.0032, 0.4882, 0.4575], ["In", 0.2868, 0.7848, 0.4575], ["Al", 0.5119, 0.9905, 0.4588], ["In", 0.7059, 0.2096, 0.4645], ["Al", 0.4671, 0.4991, 0.4551], ["In", 0.7545, 0.7593, 0.451], ["As", 0.1054, 0.3656, 0.4077], ["As", 0.378, 0.1265, 0.4197], ["As", 0.1213, 0.8691, 0.411], ["As", 0.3816, 0.6352, 0.4065], ["As", 0.5999, 0.3626, 0.4169], ["As", 0.8677, 0.1363, 0.4105], ["As", 0.6122, 0.8741, 0.4074], ["As", 0.888, 0.6187, 0.4135], ["Al", 0.9913, 0.2462, 0.3635], ["In", 0.2543, 0.0022, 0.3668], ["Al", 0.0013, 0.7452, 0.366], ["In", 0.2467, 0.4973, 0.3658], ["Al", 0.4921, 0.2449, 0.3675], ["In", 0.7502, 0.0013, 0.3639], ["Al", 0.4993, 0.7495, 0.3626], ["In", 0.7431, 0.49, 0.3691], ["As", 0.1142, 0.125, 0.3198], ["As", 0.3858, 0.375, 0.3198], ["As", 0.1142, 0.625, 0.3198], ["As", 0.3858, 0.875, 0.3198], ["As", 0.6142, 0.125, 0.3198], ["As", 0.8858, 0.375, 0.3198], ["As", 0.6142, 0.625, 0.3198], ["As", 0.8858, 0.875, 0.3198], ["Al", 0.0, 0.0, 0.2742], ["In", 0.25, 0.25, 0.2742], ["Al", 0.0, 0.5, 0.2742], ["In", 0.25, 0.75, 0.2742], ["Al", 0.5, 0.0, 0.2742], ["In", 0.75, 0.25, 0.2742], ["Al", 0.5, 0.5, 0.2742], ["In", 0.75, 0.75, 0.2742], ["As", 0.1142, 0.375, 0.2285], ["As", 0.3858, 0.125, 0.2285], ["As", 0.1142, 0.875, 0.2285], ["As", 0.3858, 0.625, 0.2285], ["As", 0.6142, 0.375, 0.2285], ["As", 0.8858, 0.125, 0.2285], ["As", 0.6142, 0.875, 0.2285], ["As", 0.8858, 0.625, 0.2285], ["Al", 0.0, 0.25, 0.1828], ["In", 0.25, 0.0, 0.1828], ["Al", 0.0, 0.75, 0.1828], ["In", 0.25, 0.5, 0.1828], ["Al", 0.5, 0.25, 0.1828], ["In", 0.75, 0.0, 0.1828], ["Al", 0.5, 0.75, 0.1828], ["In", 0.75, 0.5, 0.1828], ["As", 0.1142, 0.125, 0.1371], ["As", 0.3858, 0.375, 0.1371], ["As", 0.1142, 0.625, 0.1371], ["As", 0.3858, 0.875, 0.1371], ["As", 0.6142, 0.125, 0.1371], ["As", 0.8858, 0.375, 0.1371], ["As", 0.6142, 0.625, 0.1371], ["As", 0.8858, 0.875, 0.1371], ["Al", 0.9984, 0.0028, 0.091], ["In", 0.2514, 0.2469, 0.0912], ["Al", 0.9996, 0.5044, 0.0898], ["In", 0.246, 0.7571, 0.0877], ["Al", 0.4965, 0.9958, 0.091], ["In", 0.7487, 0.2553, 0.0941], ["Al", 0.507, 0.4956, 0.0939], ["In", 0.7592, 0.7427, 0.0898], ["As", 0.1249, 0.3826, 0.0445], ["As", 0.3811, 0.1156, 0.0435], ["As", 0.1029, 0.8835, 0.0411], ["As", 0.4019, 0.6219, 0.0485], ["As", 0.6236, 0.3812, 0.0475], ["As", 0.8862, 0.1393, 0.0479], ["As", 0.6118, 0.8684, 0.0462], ["As", 0.8964, 0.6276, 0.0404], ["Al", 0.9899, 0.2706, 0.0006], ["In", 0.2053, 0.0427, 0.9952], ["Al", 0.0494, 0.7292, 0.9855], ["In", 0.317, 0.4512, 0.0071], ["Al", 0.5234, 0.2317, 0.0071], ["In", 0.7307, 0.0245, 0.0106], ["Al", 0.5261, 0.7252, 0.998], ["In", 0.732, 0.5262, 0.9949], ["O", 0.5079, 0.8803, 0.564], ["Al", 0.9977, 0.5357, 0.6851], ["Al", 0.1174, 0.8063, 0.7866], ["Al", 0.8545, 0.8919, 0.9252], ["O", 0.0555, 0.5059, 0.735], ["O", 0.9377, 0.3642, 0.9611], ["O", 0.9441, 0.0658, 0.647], ["Al", 0.7708, 0.4433, 0.7391], ["O", 0.5001, 0.5811, 0.728], ["O", 0.8753, 0.3549, 0.7704], ["Al", 0.2095, 0.82, 0.7113], ["Al", 0.262, 0.5431, 0.5101], ["O", 0.1087, 0.5004, 0.643], ["Al", 0.0762, 0.4202, 0.5283], ["O", 0.8183, 0.9757, 0.5435], ["O", 0.5701, 0.9574, 0.6467], ["O", 0.6621, 0.4587, 0.7843], ["O", 0.411, 0.9421, 0.8996], ["Er", 0.7998, 0.4008, 0.9072], ["O", 0.6116, 0.2106, 0.6649], ["Al", 0.0308, 0.7868, 0.572], ["Al", 0.2654, 0.9479, 0.6433], ["O", 0.4389, 0.3293, 0.9783], ["O", 0.7542, 0.5357, 0.5416], ["O", 0.3379, 0.7199, 0.8946], ["O", 0.2083, 0.4865, 0.5597], ["Er", 0.4166, 0.0424, 0.5497], ["O", 0.0047, 0.1052, 0.572], ["Al", 0.9034, 0.1291, 0.8753], ["O", 0.0689, 0.0815, 0.4788], ["Al", 0.6414, 0.9033, 0.6903], ["O", 0.611, 0.3612, 0.5375], ["Al", 0.4688, 0.886, 0.616], ["Al", 0.4544, 0.2398, 0.8602], ["O", 0.5752, 0.1354, 0.5756], ["Al", 0.1259, 0.2041, 0.926], ["O", 0.6317, 0.9989, 0.8905], ["Al", 0.4518, 0.8045, 0.9098], ["Al", 0.9459, 0.6506, 0.9196], ["Al", 0.8702, 0.3084, 0.6665], ["O", 0.107, 0.4729, 0.8085], ["Al", 0.622, 0.2291, 0.7199], ["O", 0.2152, 0.536, 0.873], ["O", 0.4091, 0.2952, 0.8122], ["Al", 0.875, 0.9264, 0.7865], ["O", 0.4883, 0.254, 0.7401], ["Al", 0.5223, 0.278, 0.5693], ["O", 0.3897, 0.2382, 0.5513], ["O", 0.6916, 0.5375, 0.8762], ["O", 0.8143, 0.588, 0.9353], ["O", 0.1458, 0.0344, 0.6366], ["Er", 0.5017, 0.7409, 0.523], ["O", 0.1734, 0.2576, 0.6025], ["O", 0.9811, 0.5016, 0.8905], ["O", 0.9301, 0.9035, 0.6935], ["O", 0.1194, 0.5305, 0.4895], ["O", 0.7008, 0.1715, 0.7629], ["O", 0.5196, 0.7416, 0.6437], ["Al", 0.28, 0.0128, 0.8881], ["O", 0.8483, 0.7952, 0.7582], ["Al", 0.376, 0.7041, 0.6506], ["O", 0.3176, 0.7138, 0.6997], ["Al", 0.197, 0.5763, 0.6043], ["O", 0.7719, 0.3392, 0.6245], ["O", 0.4126, 0.024, 0.7718], ["O", 0.1277, 0.7169, 0.7419], ["O", 0.4241, 0.7674, 0.9625], ["O", 0.029, 0.1953, 0.8869], ["O", 0.8811, 0.4395, 0.6914], ["O", 0.717, 0.7652, 0.6853], ["O", 0.3072, 0.948, 0.6967], ["Al", 0.7048, 0.0852, 0.5474], ["Al", 0.6355, 0.553, 0.8272], ["Er", 0.6311, 0.6902, 0.7444], ["Al", 0.1549, 0.5783, 0.7683], ["O", 0.6958, 0.6863, 0.8092], ["O", 0.6207, 0.1456, 0.9787], ["O", 0.5649, 0.5745, 0.4847], ["O", 0.5141, 0.3676, 0.6142], ["O", 0.2302, 0.0933, 0.9307], ["Al", 0.7759, 0.6821, 0.5511], ["Al", 0.8994, 0.8759, 0.5178], ["Al", 0.4805, 0.8936, 0.7791], ["O", 0.1324, 0.6964, 0.5873], ["O", 0.0492, 0.8991, 0.5317], ["Al", 0.8532, 0.1978, 0.7646], ["O", 0.8428, 0.1581, 0.8235], ["O", 0.7345, 0.7166, 0.5998], ["O", 0.3535, 0.4529, 0.4837], ["O", 0.2318, 0.0852, 0.5403], ["O", 0.9995, 0.8708, 0.8119], ["Al", 0.7009, 0.1016, 0.8131], ["Al", 0.5197, 0.3469, 0.9317], ["O", 0.6288, 0.6582, 0.9672], ["O", 0.9623, 0.8828, 0.6061], ["O", 0.3199, 0.6827, 0.5097], ["O", 0.7768, 0.9978, 0.9501], ["O", 0.9429, 0.7894, 0.9511], ["Al", 0.6485, 0.0863, 0.6383], ["O", 0.8869, 0.8935, 0.4648], ["O", 0.1756, 0.9256, 0.8677], ["Al", 0.8334, 0.6655, 0.7869], ["Al", 0.2963, 0.6861, 0.9461], ["Al", 0.0399, 0.8706, 0.8666], ["Al", 0.6394, 0.3699, 0.6501], ["Er", 0.4786, 0.4268, 0.7704], ["O", 0.4063, 0.3681, 0.8941], ["O", 0.0035, 0.2769, 0.6455], ["Er", 0.8213, 0.3652, 0.5536], ["O", 0.3465, 0.5736, 0.6254], ["O", 0.3691, 0.1121, 0.8606], ["O", 0.6112, 0.533, 0.6452], ["Al", 0.3939, 0.1835, 0.7745], ["O", 0.7742, 0.2039, 0.5236], ["O", 0.0409, 0.5897, 0.9592], ["O", 0.193, 0.9097, 0.7597], ["O", 0.9462, 0.668, 0.6762], ["Al", 0.0826, 0.3722, 0.6162], ["O", 0.3027, 0.5494, 0.7683], ["Al", 0.6571, 0.6785, 0.641], ["Al", 0.3795, 0.6541, 0.7427], ["O", 0.9428, 0.4078, 0.4973], ["O", 0.8975, 0.0474, 0.7549], ["O", 0.1655, 0.3574, 0.9288], ["Al", 0.666, 0.8666, 0.8604], ["Al", 0.2804, 0.023, 0.7428], ["O", 0.5363, 0.9022, 0.8292], ["O", 0.3316, 0.8193, 0.6229], ["O", 0.0815, 0.1738, 0.9777], ["Al", 0.9826, 0.4554, 0.7807], ["O", 0.0198, 0.7179, 0.8777], ["O", 0.7904, 0.5934, 0.7409], ["Al", 0.6906, 0.6633, 0.9124], ["Al", 0.4998, 0.0225, 0.8621], ["Er", 0.3363, 0.6391, 0.8362], ["O", 0.8587, 0.205, 0.7064], ["O", 0.6692, 0.3726, 0.7072], ["O", 0.578, 0.7534, 0.8891], ["O", 0.5184, 0.5824, 0.5646], ["O", 0.9344, 0.9711, 0.8871], ["Al", 0.6101, 0.5072, 0.5302], ["O", 0.1586, 0.6838, 0.8155], ["O", 0.9316, 0.5798, 0.8097], ["O", 0.3752, 0.0147, 0.6116], ["Al", 0.8718, 0.7682, 0.7018], ["O", 0.9125, 0.7382, 0.5405], ["O", 0.6958, 0.7557, 0.5119], ["O", 0.653, 0.4065, 0.9455], ["Al", 0.2439, 0.2325, 0.5555], ["O", 0.1438, 0.8414, 0.6643], ["O", 0.2606, 0.1642, 0.7521], ["O", 0.6031, 0.0652, 0.4939], ["O", 0.3119, 0.535, 0.9494], ["O", 0.5657, 0.1368, 0.8314], ["Al", 0.0734, 0.5776, 0.8502], ["O", 0.7588, 0.0818, 0.6023], ["O", 0.7511, 0.9508, 0.8181], ["O", 0.5546, 0.2198, 0.9049], ["Al", 0.8904, 0.016, 0.5935], ["Al", 0.0908, 0.0445, 0.5319], ["O", 0.4088, 0.7596, 0.7799], ["O", 0.1605, 0.296, 0.5163], ["Al", 0.8724, 0.0502, 0.6979], ["Al", 0.6729, 0.1168, 0.9242], ["O", 0.7756, 0.7945, 0.8937], ["O", 0.7906, 0.1984, 0.9038], ["O", 0.1884, 0.753, 0.9708], ["Al", 0.0645, 0.1511, 0.622], ["O", 0.4882, 0.5459, 0.8239], ["Al", 0.0307, 0.9293, 0.6525], ["O", 0.9958, 0.4038, 0.5741], ["O", 0.5782, 0.8691, 0.7378], ["Al", 0.4869, 0.5166, 0.6119], ["Al", 0.2794, 0.442, 0.9068], ["O", 0.4197, 0.8956, 0.4849], ["Al", 0.0446, 0.4514, 0.9377], ["O", 0.7281, 0.0224, 0.687]]}, "definitions": "The barrier for holes is the channel's valence edge less the insulator's, and that for electrons is the insulator's conduction edge less the channel's. By our own rule, the glass's valence edge passes over one filled level for every 20 anions, which in oxides usually puts it 0.2 to 0.7 eV under the highest, and with nitrogen can put it further. Its conduction edge passes over up to as many empty levels that are spread over fewer than ten atoms.", "run_times": ["r²SCAN and HSE06 on the channel's crystal in our DFT code (8 atoms): 322 s on 16 vCPUs (Intel Xeon).", "melt, quench and vibrations of the glass with PET-MAD, 6 runs (120 atoms): 1,157 to 2,822 s each on 4 vCPUs (AMD EPYC, Intel Xeon).", "r²SCAN relaxation of the glass in our DFT code, 6 runs (120 atoms): 134 to 721 s each on 16 vCPUs (AMD EPYC, Intel Xeon).", "levels of the glass in our DFT code, once with HSE06 and twice with dielectric-dependent PBE0, 6 runs (120 atoms): 161 to 387 s each on 16 vCPUs (AMD EPYC, Intel Xeon).", "melt and quench of the insulator on the channel with PET-MAD, 10 runs (265 atoms): 806 to 1,830 s each on 16 vCPUs (AMD EPYC, Intel Xeon).", "r²SCAN relaxation of the stack in our DFT code, 10 runs (265 atoms): 168 to 644 s each on 16 vCPUs (AMD EPYC, Intel Xeon)."]}